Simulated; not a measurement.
{"formula": "Hf2VMn3", "space_group": "R-3m", "property": "relaxed structure and formation energy", "method": {"name": "r²SCAN", "program": "dft", "known_error": "On magnetic metals in our tests, it missed measured formation enthalpies by 0.08 eV per atom and volumes by 2% on average. Its competing phases and elements may have used any of our builds. Put on one zero, their energies agreed within 0.13 meV per atom in nine of ten, but about one magnetic run in fifty ended in another state."}, "notes": ["A learned potential took the relaxation's first steps, and DFT finished it. No distortion of lower symmetry was looked for, except any that an order of spins or orbitals brings, so the crystal may be unstable against one.", "The values with spin–orbit coupling rest on a further run, with no atom moved and the spins started along c. All the others leave it out.", "The hull is built from a list of measured and predicted phases of these elements, in the same method. Most of those were relaxed by a learned potential and then loosely by DFT, which in a few left the potential's cell as it was.", "In our tests the cohesive energies of 22 transition metals missed by 0.4 eV per atom on average, and a compound carries its elements' errors in proportion.", "The states at the Fermi level are averaged over about 0.1 eV.", "The formation energy is relative to hcp Hf, bcc V and antiferromagnetic δ-Mn (lower in r²SCAN than its usual form).", "Our list of phases has no other structure of this formula, so none was compared.", "r²SCAN can give a metal moments that are too large, or that the real one lacks, and can choose the wrong order."], "values": {"formation_energy_eV_per_atom": -0.189, "energy_above_hull_meV_per_atom": 1, "cohesive_energy_eV_per_atom": 4.7, "band_gap_eV": 0.0, "states_at_fermi_level_per_eV_per_atom": 0.62, "unenhanced_sommerfeld_coefficient_mJ_per_K2_per_mol_of_atoms": 1.45, "density_g_per_cm3": 10.05, "volume_Å3_per_atom": 15.78, "magnetic_order": "ferrimagnetic", "kind_of_order_is_decided_in_this_method": true, "net_moment_μB_per_formula_unit": 3.76, "formation_energy_with_spin_orbit_eV_per_atom": -0.193, "band_gap_with_spin_orbit_eV": 0.0, "states_at_fermi_level_with_spin_orbit_per_eV_per_atom": 0.6, "dimensions_of_bonding": 3, "is_polar": false, "nearest_neighbours_Å": {"V–Mn": 2.5, "Hf–Mn": 2.92}, "neighbours": {"Hf": "9 Mn (3 at 2.92 and 6 at 3.01 Å), 4 Hf (1 at 2.99 and 3 at 3.18 Å) and 3 V at 3.06 Å", "V": "6 Mn at 2.50 Å and 6 Hf at 3.06 Å [icosahedron]", "Mn": "2 V at 2.50 Å, 4 Mn at 2.62 Å and 6 Hf (2 at 2.92 and 4 at 3.01 Å) [icosahedron]"}, "lowest_mixture_of_other_formulas": [{"formula": "HfMn2", "space_group": "P6_3/mmc", "share_of_atoms": 0.5, "formation_energy_eV_per_atom": -0.192, "structure_is_from": "the Materials Project"}, {"formula": "HfVMn", "space_group": "Imma", "share_of_atoms": 0.5, "formation_energy_eV_per_atom": -0.188, "structure_is_from": "OQMD"}], "energy_above_that_mixture_meV_per_atom": 1}, "structure": {"cell": {"a": 5.231, "c": 11.986}, "sites": [["Hf", "6c", 0, 0, 0.3755], ["V", "3a", 0, 0, 0], ["Mn", "9d", 0.5, 0, 0.5]], "relaxed_in": "r²SCAN", "before_relaxation": {"source": "a calculated one from the Alexandria database", "space_group": "R-3m", "cell": {"a": 5.05, "c": 11.947}, "sites": [["Hf", "6c", 0, 0, 0.3748], ["V", "3a", 0, 0, 0], ["Mn", "9d", 0.5, 0, 0.5]]}}, "notes_on_the_results": {"notes": ["The relaxed crystal is itself among the listed phases, one from Alexandria."]}, "run_times": {"relaxation_and_ground_state": ["The learned potential PET-OMat, first guess at the structure, which DFT may not use (6 atoms): 9 s on 4 vCPUs (AMD EPYC).", "r²SCAN single point, 2 runs (6 atoms, spin-polarised): 18 s (5×5×5 k-mesh) and 3.2 min (484 k-points, light settings) on 4 vCPUs (AMD EPYC).", "r²SCAN relaxation, 3 runs (spin-polarised, 7 steps): from 17 s (6 atoms, 448 k-points) to 41 s (12 atoms, 196 k-points) on 16 vCPUs (AMD EPYC), summing to 97 s.", "r²SCAN single point, 10 runs: from 8 s (6 atoms, 8×8×8 k-mesh, light settings) to 59 s (12 atoms, 256 k-points, spin-polarised, light settings) on 4 vCPUs (AMD EPYC), summing to 4.5 min.", "r²SCAN single point, 8 runs (spin-polarised): from 16 s (6 atoms, 484 k-points, light settings) to 57 s (12 atoms, 480 k-points) on 16 vCPUs (AMD EPYC), summing to 3.7 min.", "r²SCAN single point with band energies (6 atoms, 10×10×10 k-mesh, bands at 247 k-points, spin-polarised): 19 s on 16 vCPUs (AMD EPYC).", "r²SCAN single point with density of states (6 atoms, 6×6×6 k-mesh, 12×12×12 k-mesh for the density of states, spin-polarised): 12 s on 16 vCPUs (AMD EPYC).", "r²SCAN+SOC single point with density of states (6 atoms, 6×6×6 k-mesh, 12×12×12 k-mesh for the density of states): 25 s on 16 vCPUs (AMD EPYC).", "Together these used 2.2 vCPU-hours."]}}